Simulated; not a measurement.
{"formula": "RbNa2Sn2Br7", "space_group": "Imm2", "property": "refractive index and optical absorption", "method": {"name": "r²SCAN+rVV10 by independent particles, moved to HSE06's gap, without excitons, local fields, phonons or spin–orbit coupling", "program": "dft", "known_error": "In our tests on 54 crystals with direct gaps over 1.2 eV, it missed the refractive index measured below the gap by 3% on average, while Abbe numbers were about a quarter too high, and absorption near the edge was often only half the measured."}, "notes": ["The onsets share the error of HSE06's gap. In our tests on 31 oxides and halides of Zn, Cd, Ga, In, Ge, Sn or Sb, HSE06's gap was nearly always narrower than the measured one, by 0.55 eV on average.", "If this is a halide perovskite, its gap with the coupling is far too narrow: in our tests by 0.5 eV with germanium, and in static cubic cells by 1.1 to 2.1 with tin and 1.5 with lead.", "Coordinates of k are in the reciprocal axes of the conventional cell.", "The remaining notes are on the crystal's structure and ground state.", "The gap of a halide in r²SCAN+rVV10 is typically 25 to 35% too narrow, by our tests.", "With spin–orbit coupling a gap in r²SCAN+rVV10 is usually too narrow, so it needn't be nearer the real one than the gap without."], "caution": "Some of these results are doubtful; see the notes after them.", "structure": {"cell": {"a": 5.845, "b": 22.911, "c": 5.876}, "sites": [["Rb", "2a", 0, 0, 0], ["Na", "4d", 0, 0.2504, 0.476], ["Sn", "4d", 0, 0.3765, 0.9745], ["Br", "2b", 0, 0.5, 0.9401], ["Br", "4d", 0, 0.1181, 0.4718], ["Br", "4d", 0, 0.2453, 0.977], ["Br", "4d", 0, 0.3828, 0.4502]], "relaxed_in": "r²SCAN+rVV10", "starting_structure": "a calculated one from the Alexandria database"}, "values": {"refractive_index_at_long_wavelengths": 2.27, "electronic_permittivity": 5.18, "refractive_index_at_589_nm": 2.5, "refractive_index_at_589_nm_by_polarisation": {"along a": 2.64, "along b": 2.36, "along c": 2.53}, "birefringence_at_long_wavelengths": 0.245, "birefringence_at_589_nm": 0.279, "abbe_number": null, "onset_of_direct_absorption_at_1_per_μm_eV": 1.57, "onset_above_band_gap_eV": 0.0, "onset_of_direct_absorption_at_10_per_μm_eV": 2.33, "direct_absorption_at_589_nm_per_μm": 7.0, "efficiency_of_an_ideal_solar_cell_0.5_μm_thick_by_direct_absorption_percent": 30.8}, "ground_state": {"method": "r²SCAN+rVV10", "program": "dft", "energy_above_hull_meV_per_atom": 49, "magnetic_order": "none"}, "notes_on_the_results": {"notes": ["Every transition is moved up by 0.30 eV, which makes the least direct gap 1.57 eV, as in HSE06. That is also its band gap.", "The transition across r²SCAN+rVV10's least direct gap, at the zone-boundary point k = (0.5, 0, 0.5), is allowed: its Kane energy 2|p|²/m is 3.45 eV, as a mean over polarisations (7.9 along a, 0.00 along b and 2.5 along c). Another strong transition lies only 0.12 eV higher, and isn't counted.", "Some polarisation reaches 1 per μm at 1.57 eV, and at 2.31 eV all of them do, a spread of 0.74 eV. By axis, it is first reached at 1.57 eV along a, 2.31 eV along b and 1.59 eV along c.", "Up to 9 eV, the mean ε₂, smoothed by 0.1 eV, has peaks of 4.4 at 2.9 eV, 4.4 at 3.7 eV, 3.5 at 4.8 eV and 4.0 at 5.4 eV.", "Light of 589 nm lies above the direct gap, so the index there is the real part of a complex one, which we haven't tested and which can change fast with the wavelength. The mean index rises by 0.0759 from 656 to 486 nm, for an Abbe number of 19.8, which doesn't count, since the crystal absorbs at or near those wavelengths.", "Sunlight (AM1.5G) offers 26.5 mA/cm² above the band gap of 1.57 eV, of which a film 500 nm thick on a mirror, with no reflection at its front, absorbs 26.3. With only the radiative loss of a perfect absorber with that gap, a film's efficiency would be 30.8%.", "Spin–orbit coupling, which is left out, narrows the least direct gap by 0.19 eV, and may move the onsets by as much. The absorption at 589 nm could then be much stronger.", "The remaining notes are on the crystal's structure and ground state.", "The crystal's relaxation moved far from the starting structure."]}, "run_times": {"this_property": ["HSE06 single point with band energies (12 atoms, 64 k-points, bands at 1 k-point): 30 s on 32 vCPUs (Intel Xeon).", "r²SCAN+rVV10 single point with independent-particle optics (12 atoms, 48 k-points, 24-point k-mesh for the optics, 120 bands, k·p interpolation between the k-points): 2.3 min on 4 vCPUs (Intel Xeon).", "r²SCAN+rVV10 single point with independent-particle optics (12 atoms, 48 k-points, 1 k-point for the optics, 20 empty bands): 83 s on 4 vCPUs (Intel Xeon).", "Together these used 31 vCPU-minutes."]}}